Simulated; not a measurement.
{"formula": "MgCr2O4", "space_group": "Cmcm", "property": "relaxed structure and ground state", "method": {"name": "r²SCAN+rVV10", "program": "dft", "in_general": "The crystal is relaxed with density functional theory in a plane-wave PAW code, using r²SCAN+rVV10, with spin. That is r²SCAN, a meta-GGA functional, with the nonlocal rVV10 term for dispersion forces. DFT starts from a learned potential's guess (PET-MAD or PET-OMat) where that lies near the starting structure, and from the starting structure too where the guess goes far. A few collinear magnetic orders are tried wherever a moment survives, and the relaxation keeps the starting symmetry unless such an order lowers it. All this is at 0 K, for perfectly ordered crystals, without zero-point energy, spin–orbit coupling or a Hubbard U."}, "caution": "Some of these results are doubtful; see the notes after them.", "structure": {"cell": {"a": 2.834, "b": 9.464, "c": 9.647}, "sites": [["Mg", "4c", 0, 0.1132, 0.25], ["Cr", "8f", 0, 0.3677, 0.0714], ["O", "4a", 0, 0, 0], ["O", "4c", 0, 0.4618, 0.25], ["O", "8f", 0, 0.2719, 0.6145]], "relaxed_in": "r²SCAN+rVV10", "starting_structure": "a calculated one from the Materials Project", "before_relaxation": {"space_group": "Cmcm", "cell": {"a": 2.926, "b": 9.672, "c": 9.829}, "sites": [["Mg", "4c", 0, 0.1092, 0.25], ["Cr", "8f", 0, 0.3668, 0.0717], ["O", "4a", 0, 0, 0], ["O", "4c", 0, 0.4633, 0.25], ["O", "8f", 0, 0.2703, 0.6136]]}}, "values": {"volume_Å3_per_atom": 9.24, "density_g_per_cm3": 4.94, "formation_energy_eV_per_atom": -2.6, "cohesive_energy_eV_per_atom": 5.56, "band_gap_eV": 2.12, "least_direct_gap_eV": 2.27, "magnetic_order": "antiferromagnetic", "net_spin_moment_μB_per_formula_unit": 0.0, "largest_atomic_spin_moment_μB": 2.33}, "notes_on_the_results": {"notes": ["Relaxed MgCr₂O₄: space group Cmcm, 14 atoms in the primitive cell, 9.24 Å³ per atom, 4.94 g/cm³", "Neighbours: Mg has 8 O (2 at 2.02, 4 at 2.21 and 2 at 2.64 Å). Cr has 6 O (1 at 1.94, 2 at 1.98 and 3 at 2.01 Å) [CrO₆ octahedron, angles 83 to 97°]. O1 has 4 Cr at 2.01 Å and 2 Mg at 2.64 Å. O2 has 2 Cr at 1.94 Å and 2 Mg at 2.02 Å. O3 has 3 Cr (2 at 1.98 and 1 at 2.01 Å) and 2 Mg at 2.21 Å. The shortest Mg–Mg distance is 2.83 Å, Cr–Cr 2.83 Å and Mg–Cr 2.96 Å.", "Formation energy: −2.600 eV per atom, from hcp Mg (space group P6_3/mmc), antiferromagnetic bcc Cr (space group Im-3m) and O₂ molecules.", "Magnetism: antiferromagnetic, with no net moment. Spins are opposed in all of the Cr–Cr pairs at 2.83 Å and in all at 2.86 Å. The pairs that O bridges at over 140° are Cr–O–Cr at 4.03 Å (180°), all parallel. The moments within atomic spheres, whose radii are about 0.4 of each atom's shortest bond and so grow with it, are Cr ±2.33, O2 ±0.04 μB.", "This is the lowest state found from 14 collinear starts. On the structure relaxed from parallel spins, rougher runs with fewer k-points give the states these energies in meV per Cr, by the share of Cr–Cr pairs that are opposed: this order (all at 2.87 Å, all at 2.88 Å, none at 3.43 Å and none at 4.07 Å), −74; all at 2.87 Å, none at 2.88 Å, none at 3.43 Å and all at 4.07 Å, −71; all at 2.87 Å, all at 2.88 Å, all at 3.43 Å and none at 4.07 Å, −71; all at 2.87 Å, none at 2.88 Å, all at 3.43 Å and all at 4.07 Å, −69; parallel, 0. With each relaxed and with the full k-points, this state lies 85 meV per Cr below parallel spins. The list leaves out further states, from −45 up.", "This order shifts atoms by up to 0.01 Å, which is averaged out in the structure above.", "Band gap (r²SCAN+rVV10): 2.12 eV, indirect. The least direct gap is 2.27 eV. That is in the zone of the magnetic cell, which is twice as large as the crystal's primitive cell and folds its bands."]}, "run_times": {"this_calculation": ["r²SCAN+rVV10 single point, 11 runs: from 5 s (14 atoms, 48 k-points, light settings) to 15 s (28 atoms, 24 k-points, spin-polarised, light settings) on 4 vCPUs, summing to 88 s.", "r²SCAN+rVV10 single point, 9 runs (spin-polarised): from 5 s (28 atoms, 24 k-points, light settings) to 20 s (28 atoms, 160 k-points) on 16 vCPUs, summing to 92 s.", "r²SCAN+rVV10 relaxation, 4 runs (spin-polarised, 6 steps): from 8 s (14 atoms, 80 k-points) to 17 s (28 atoms, 40 k-points) on 16 vCPUs, summing to 51 s.", "r²SCAN+rVV10 single point with band energies, 3 runs (28 atoms, 160 k-points, spin-polarised): from 13 s (bands at 10 k-points) to 23 s (bands at 32 k-points) on 16 vCPUs, summing to 57 s.", "Together these used 59 vCPU-minutes."]}}